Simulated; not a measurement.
{"formula": "K3Cr(OH)6", "space_group": "R-3c", "property": "refractive index and optical absorption", "method": {"name": "r²SCAN+U by independent particles, moved to HSE06's gap, without excitons, local fields, phonons or spin–orbit coupling", "program": "dft", "known_error": "We have no test on magnets, and in our tests on 54 other crystals with direct gaps over 1.2 eV, it missed the refractive index measured below the gap by 3% on average."}, "notes": ["In a magnet one shift for all transitions is crude, and those within an ion's own shell, which colour many such crystals, are missing.", "The onsets share the error of HSE06's gap. In our tests on 44 magnetic insulators of 3d metals, HSE06 missed the measured gap, mostly an edge of absorption, by 0.7 eV on average, and was usually too wide.", "The remaining notes are on the crystal's structure and ground state.", "In our tests on oxides, the gap in r²SCAN with a U missed measured ones by 0.5 eV on average, and was about as often too wide as too narrow.", "r²SCAN+U can choose the wrong magnetic order, or give one to a crystal that really has none."], "values": {"refractive_index_at_long_wavelengths": 1.59, "electronic_permittivity": 2.54, "refractive_index_at_589_nm": 1.61, "refractive_index_at_589_nm_by_polarisation": {"across c": 1.6, "along c": 1.65}, "birefringence_at_long_wavelengths": 0.049, "birefringence_at_589_nm": 0.052, "abbe_number": 47, "onset_of_direct_absorption_at_1_per_μm_eV": 5.45, "onset_above_band_gap_eV": 0.81, "onset_of_direct_absorption_at_10_per_μm_eV": 6.59, "direct_absorption_at_589_nm_per_μm": 0, "efficiency_of_an_ideal_solar_cell_0.5_μm_thick_by_direct_absorption_percent": 0.0}, "structure": {"cell": {"a": 10.644, "c": 11.082}, "sites": [["K", "18e", 0.3777, 0, 0.25], ["Cr", "6b", 0, 0, 0], ["O", "36f", 0.0127, 0.1595, 0.3934], ["H", "36f", 0.0605, 0.1547, 0.3214]], "relaxed_in": "r²SCAN+U (U = 1 eV on Cr)", "starting_structure": "a calculated one from the Materials Project"}, "ground_state": {"method": "r²SCAN+U", "program": "dft", "energy_above_hull_meV_per_atom": 0, "magnetic_order": "antiferromagnetic"}, "notes_on_the_results": {"notes": ["Every transition is moved up by 1.31 eV, which makes the least direct gap 4.73 eV, as in HSE06. The band gap in HSE06 is 4.64 eV, and without phonons nothing is absorbed between the two.", "The transition across r²SCAN+U's least direct gap, at Γ, is forbidden or nearly so: its Kane energy 2|p|²/m is under 0.01 eV. The first transition at that point whose mean Kane energy is 1 eV or more lies 1.19 eV higher.", "Direct absorption that is under 1 per μm, but can still matter in a thick piece, begins at the least direct gap of 4.73 eV.", "The polarisations' onsets lie close together: their spread, from where one reaches 1 per μm to where all do, is 0.04 eV.", "Up to 12 eV, the mean ε₂, smoothed, has peaks of 2.7 at 6.9 eV, 3.1 at 8.3 eV and 1.3 at 9.2 eV."]}, "run_times": {"this_property": ["HSE06 single point with band energies (32 atoms, 3×3×3 k-mesh, bands at 3 k-points, spin-polarised): 59 s on 16 vCPUs (AMD EPYC).", "r²SCAN+U single point with independent-particle optics, 2 runs (32 atoms, 128 k-points, spin-polarised): 41 s (1 k-point for the optics, 57 empty bands) and 21 min (94 empty bands) on 16 vCPUs (AMD EPYC).", "Together these used 6.0 vCPU-hours."]}}